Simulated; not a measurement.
{"formula": "SrY2O4", "space_group": "Fd-3m", "property": "point defect", "of": {"defect": "V on Y's site"}, "method": {"name": "HSE06 supercell at one k-point, with the atoms held where r²SCAN left them after a search in PBEsol, and corrected for its size", "program": "VASP 6.6.1, with our DFT code for the band gap and the permittivities, and pydefect 0.10.1 for the correction", "known_error": "Twelve levels of V to Ni in five semiconductors, none an oxide or halide, lay 0.2 eV too near the valence band on average and up to 0.75."}, "notes": ["VASP then ran HSE06 on five of the defect's structures and on the perfect cell, with the atoms held. Those are the states that were stable in r²SCAN or might become so, with any other spin that lay lowest in PBEsol but that neither of the two could hold, and the hybrid hasn't tested any other charge. The valence-band top is the perfect cell's highest level, moved by r²SCAN's step from its k-point to the true top, and the gap of 5.3 eV is HSE06's by our DFT code.", "Where V has a partly filled d or f shell, its levels are less sure, since its structures and spins come from semilocal functionals, and a hybrid too can misplace such a shell.", "Only the nearest neighbours are listed, so longer bonds may be left out.", "The remaining notes are on the crystal's structure and ground state.", "The gap in r²SCAN is typically 20 to 30% too narrow, by our tests."], "caution": "Some of these results are doubtful; see the notes after them.", "structure": {"origin_choice": 2, "cell": {"a": 9.78}, "sites": [["Sr", "8a", 0.125, 0.125, 0.125], ["Y", "16d", 0.5, 0.5, 0.5], ["O", "32e", 0.2669, 0.2669, 0.2669]], "relaxed_in": "r²SCAN", "starting_structure": "a calculated one from the Open Quantum Materials Database"}, "values": {"host_band_gap_eV": 5.28, "stable_charges": [2, 1, 0, -1], "transition_levels": [{"charges": "+2/+1", "above_valence_band_eV": 1.57, "below_conduction_band_eV": 3.7}, {"charges": "+1/0", "above_valence_band_eV": 2.6, "below_conduction_band_eV": 2.68}, {"charges": "0/-1", "above_valence_band_eV": 4.04, "below_conduction_band_eV": 1.24}]}, "ground_state": {"method": "r²SCAN", "program": "our DFT code", "energy_above_hull_meV_per_atom": 26, "magnetic_order": "none"}, "notes_on_the_results": {"notes": ["Charges from +2 to −2 were calculated, in a supercell of 56 atoms whose images lie 9.8 Å apart. There, at one mean-value k-point, away from Γ, VASP relaxed 25 defect structures with PBEsol, and then, with r²SCAN, the best at each charge that the defect held. A relaxation stops, often at its first step in the second functional, once it is predicted to gain under 4 meV more in the first or 8 meV in the second, and that gain is counted. One that runs out of steps may have up to 50 meV left. The size correction (after Kumagai and Oba) uses a static permittivity of 13.0.", "As the Fermi level rises through the gap, the defect's charge goes from +2 to +1, then 0, then −1. (+2/+1) lies 1.57 eV above the valence-band top and 3.70 eV below the conduction-band bottom. (+1/0) lies 2.60 eV above the valence-band top and 2.68 eV below the conduction-band bottom. (0/−1) lies 4.04 eV above the valence-band top and 1.24 eV below the conduction-band bottom.", "Counting from the valence-band top, the study from r²SCAN's energies, in the same gap, has (+2/+1) at 2.17 eV; (+1/0) at 3.02 eV; (0/−1) at 4.10 eV.", "At a charge of +2, it has 6 O at 1.91 to 1.97 Å, where Y had 6 O at 2.29 Å. At a charge of +1, with one unpaired electron and 93% of the atoms' spin on one V, it has 6 O at 1.94 to 2.07 Å, where Y had 6 O at 2.29 Å. At a charge of 0, with two unpaired electrons and 99% of the atoms' spin on one V, it has 6 O at 2.11 to 2.14 Å, where Y had 6 O at 2.29 Å. At a charge of −1, with three unpaired electrons and 98% of the atoms' spin on one V, it has 6 O at 2.24 Å, where Y had 6 O at 2.29 Å.", "In HSE06 some of the charge is in a band at a charge of −2, so that state is left out.", "HSE06 often makes so wide a gap too narrow, by a few tenths of an eV or, in the widest, by over 2 eV, so levels may lie further from one edge or both than is given, and one just inside the true gap may be missed.", "The remaining notes are on the crystal's structure and ground state.", "The crystal lies 26 meV per atom above another structure of this formula, a measured one (COD 2002282) in space group Pnma."]}, "run_times": {"this_property": ["Our DFT code, r²SCAN single point (14 atoms, 4×4×4 k-mesh): 7 s on 4 vCPUs (AMD EPYC).", "Our DFT code, HSE06 single point with band energies (14 atoms, 3×3×3 k-mesh, bands at 1 k-point): 18 s on 16 vCPUs (AMD EPYC).", "Our DFT code, r²SCAN single point with band energies (14 atoms, 5×5×5 k-mesh, bands at 4 k-points): 9 s on 4 vCPUs (AMD EPYC).", "Our DFT code, r²SCAN DFPT Γ-point phonons, permittivity and Born charges with their ground state (14 atoms, 4×4×4 k-mesh, further k-points of its own for the field's response): 29 s on 16 vCPUs (AMD EPYC).", "pydefect, finite-size charge corrections, 28 runs: 2 to 3 s each on 4 vCPUs (Intel Xeon), summing to 57 s.", "Its runs, timed or not, include those on the perfect crystal, and the semilocal search for the defect's structures."]}}